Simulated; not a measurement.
{"formula": "Ni2Ga", "space_group": "P6_3/mmc", "property": "electric field gradients and quadrupole couplings", "method": {"name": "r²SCAN", "program": "our DFT code", "known_error": "In our tests on 74 crystals, 83 quadrupole couplings of various elements lay typically 10% from the measured ones, and within 25% four times in five, though small ones can be far off."}, "notes": ["The gradients are for atoms at rest. Vzz is the tensor's principal value of largest size. A coupling is the size of eQVzz/h, for the isotope's tabulated quadrupole moment Q (Stone, IAEA, INDC(NDS)-0833, 2021). A site's number counts its element's sites in the structure's order.", "The remaining notes are on the crystal's structure and ground state.", "A real form can lie above another if it is made at high pressure or temperature. DFT can also misrank two forms, as r²SCAN puts rutile above anatase, and hcp Co above bcc."], "caution": "Some of these results are doubtful; see the notes after them.", "values": {"sites": {"Ni1": {"Vzz_1e21_V_per_m2": -2.37, "asymmetry": 0.0, "isotope": "61Ni", "quadrupole_coupling_size_MHz": 9.3, "highest_NQR_line_MHz": 4.65}, "Ni2": {"Vzz_1e21_V_per_m2": 2.52, "asymmetry": 0.0, "isotope": "61Ni", "quadrupole_coupling_size_MHz": 9.87, "highest_NQR_line_MHz": 4.93}, "Ga": {"Vzz_1e21_V_per_m2": 5.56, "asymmetry": 0.0, "Vzz_axis": "along c (towards a neighbouring Ni)", "isotope": "69Ga", "quadrupole_coupling_size_MHz": 23.0, "highest_NQR_line_MHz": 11.5}}}, "structure": {"cell": {"a": 3.998, "c": 4.962}, "sites": [["Ni", "2a", 0, 0, 0], ["Ni", "2c", "1/3", "2/3", 0.25], ["Ga", "2d", "1/3", "2/3", 0.75]], "relaxed_in": "r²SCAN", "starting_structure": "a calculated one from the Materials Project"}, "ground_state": {"method": "r²SCAN", "program": "our DFT code", "energy_above_hull_meV_per_atom": 32, "magnetic_order": "none"}, "notes_on_the_results": {"notes": ["By Löwdin's projections, Ga's p orbital along the axis of Vzz holds 0.80 electrons, and the two across it 0.92 each on average. These counts move charge from anions to cations, so they compare only between sites with like neighbours, and to about 0.03 electron. In our tests an imbalance of under 0.2 electron followed the gradient poorly.", "The gradient at Ni1 and Ni2 is less sure than the known error says. In our repeats of gradients over 0.3 × 10²¹ V/m² that passed our other checks, our DFT code's and VASP's sizes differed by over a quarter at 17 of 48 sites of Ni and 12 of 44 of Ir, against 4% of all others.", "At Ni1 and Ni2, a coarser mesh of k-points may change the gradient by up to a quarter, or by 0.04 × 10²¹ V/m² where it is small.", "The remaining notes are on the crystal's structure and ground state.", "The crystal lies 32 meV per atom above another structure of this formula, one built by analogy with a form of Pt₂Ga, in space group Pmma."]}, "run_times": {"this_property": ["Our DFT code, r²SCAN single point with electric field gradients, 2 runs (6 atoms): 30 s (3,328 k-points) and 35 s (7,497 k-points) on 4 vCPUs (AMD EPYC).", "Our DFT code, r²SCAN single point (6 atoms, 1,470 k-points): 26 s on 4 vCPUs (AMD EPYC).", "Together these used 6.1 vCPU-minutes."]}}